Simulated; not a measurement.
{"formula": "TiCrMn", "space_group": "Amm2", "property": "relaxed structure and formation energy", "method": {"name": "r²SCAN", "program": "dft", "known_error": "On magnetic metals in our tests, it missed measured formation enthalpies by 0.08 eV per atom and volumes by 2% on average. Its competing phases and elements may have used any of our builds. Put on one zero, their energies agreed within 0.13 meV per atom in nine of ten, but about one magnetic run in fifty ended in another state."}, "notes": ["A learned potential took the relaxation's first steps, and DFT finished it. No distortion of lower symmetry was looked for, except any that an order of spins or orbitals brings, so the crystal may be unstable against one.", "The hull is built from a list of measured and predicted phases of these elements, in the same method. Most of those were relaxed by a learned potential and then loosely by DFT, which in a few left the potential's cell as it was.", "In our tests the cohesive energies of 22 transition metals missed by 0.4 eV per atom on average, and a compound carries its elements' errors in proportion.", "The states at the Fermi level are averaged over about 0.1 eV.", "A label such as Ti1 counts that element's sites, in the structure's order.", "Our list of phases has no other structure of this formula, so none was compared.", "The relaxed crystal is itself among the listed phases, one from the Materials Project.", "r²SCAN puts the magnetic metals Cr, Fe and Co too low in energy beside many of their compounds, so one that has been made can seem unstable, most of all where that element is among its competing phases. In our tests, the formation energies of CoSb, Co₂P, Zr₂Co, HfCo₂, FeGe, FeSi and Cr₃Si lay about 0.1 to 0.2 eV per atom above measured ones, but those of Pt's alloys with Cr or Fe (CrPt₃, FePt, FePt₃ and Fe₃Pt) lay about as far below.", "r²SCAN can give a metal moments that are too large, or that the real one lacks, and can choose the wrong order."], "caution": "Some of these results are doubtful; see the notes after them.", "values": {"formation_energy_eV_per_atom": -0.01, "energy_above_hull_meV_per_atom": 72, "cohesive_energy_eV_per_atom": 3.81, "band_gap_eV": 0.0, "states_at_fermi_level_per_eV_per_atom": 0.71, "unenhanced_sommerfeld_coefficient_mJ_per_K2_per_mol_of_atoms": 1.68, "density_g_per_cm3": 6.27, "volume_Å3_per_atom": 13.67, "magnetic_order": "antiferromagnetic", "kind_of_order_is_decided_in_this_method": true, "net_moment_μB_per_formula_unit": 0.0, "dimensions_of_bonding": 3, "is_polar": true, "nearest_neighbours_Å": {"Cr–Mn": 2.38, "Mn–Mn": 2.38, "Ti–Cr": 2.79, "Ti–Mn": 2.82}, "neighbours": {"Ti1": "5 Mn (2 at 2.82, 1 at 2.83 and 2 at 2.85 Å), 7 Cr (2 at 2.84, 4 at 2.87 and 1 at 2.94 Å) and 4 Ti (1 at 2.86, 1 at 2.92 and 2 at 3.07 Å)", "Ti2": "5 Cr (2 at 2.79, 2 at 2.86 and 1 at 2.95 Å), 7 Mn (3 at 2.83, 2 at 2.87 and 2 at 2.90 Å) and 4 Ti (1 at 2.91, 1 at 2.92 and 2 at 3.07 Å)", "Cr1": "4 Mn (2 at 2.43, 1 at 2.44 and 1 at 2.45 Å), 2 Cr at 2.44 Å and 6 Ti at 2.86 to 2.95 Å [icosahedron]", "Cr2": "2 Mn at 2.38 and 2.55 Å, 4 Cr (1 at 2.41, 2 at 2.44 and 1 at 2.52 Å) and 6 Ti (2 at 2.79, 2 at 2.84 and 2 at 2.87 Å) [icosahedron]", "Mn1": "6 Cr (2 at 2.38, 2 at 2.44 and 2 at 2.55 Å) and 6 Ti (2 at 2.83 and 4 at 2.85 Å) [icosahedron]", "Mn2 and Mn3": "4 Mn at 2.38 to 2.55 Å, 2 Cr at 2.43 to 2.45 Å and 6 Ti at 2.82 to 2.90 Å [icosahedron]"}, "lowest_mixture_of_other_formulas": [{"formula": "TiMn", "space_group": "Pm-3m", "share_of_atoms": 0.667, "formation_energy_eV_per_atom": -0.124, "structure_is_by_analogy": true}, {"formula": "Cr", "share_of_atoms": 0.333}], "energy_above_that_mixture_meV_per_atom": 72}, "structure": {"cell": {"a": 7.786, "b": 4.933, "c": 8.542}, "sites": [["Ti", "4c", 0.1836, 0, 0], ["Ti", "4c", 0.313, 0, 0.3213], ["Cr", "4c", 0.2502, 0, 0.6613], ["Cr", "4d", 0, 0.2443, 0.2496], ["Mn", "2a", 0, 0, 0.4902], ["Mn", "2b", 0.5, 0, 0.8359], ["Mn", "4e", 0.5, 0.2466, 0.0755]], "relaxed_in": "r²SCAN", "before_relaxation": {"source": "a calculated one from the Materials Project", "space_group": "Amm2", "cell": {"a": 7.532, "b": 5.002, "c": 8.79}, "sites": [["Ti", "4c", 0.1895, 0, 0], ["Ti", "4c", 0.3122, 0, 0.3329], ["Cr", "4c", 0.2474, 0, 0.6672], ["Cr", "4d", 0, 0.2415, 0.2521], ["Mn", "2a", 0, 0, 0.4976], ["Mn", "2b", 0.5, 0, 0.8367], ["Mn", "4e", 0.5, 0.2454, 0.0814]]}}, "notes_on_the_results": {"notes": ["The formation energy is relative to ω-Ti (lower in r²SCAN than its usual form), antiferromagnetic bcc Cr and antiferromagnetic δ-Mn (lower in r²SCAN than its usual form).", "Against the structure on which the magnetic orders were first compared, the lowest one's relaxation strains the crystal by up to 3.4% and shifts atoms by up to 0.06 Å."]}, "run_times": {"relaxation_and_ground_state": ["r²SCAN single point, 11 runs (12 atoms, spin-polarised): from 50 s (75 k-points) to 13 min (320 k-points, light settings) on 4 vCPUs, summing to 57 min.", "r²SCAN single point, 32 runs (spin-polarised, light settings): from 50 s to 9.4 min (both of those: 12 atoms, 320 k-points) on 16 vCPUs, summing to 1.7 h.", "r²SCAN single point, 10 runs (spin-polarised, light settings): from 65 s (12 atoms, 320 k-points) to 2.4 min (24 atoms, 160 k-points) on one H100 GPU, summing to 19 min.", "r²SCAN single point, 4 runs (12 atoms, 320 k-points, spin-polarised, light settings): 3.4 to 9.2 min each on 32 vCPUs, summing to 21 min.", "r²SCAN relaxation, 4 runs (spin-polarised): from 4 s (12 atoms, 240 k-points, 3 steps) to 8 s (12 atoms, 240 k-points, 10 steps) on one H100 GPU, summing to 26 s.", "r²SCAN relaxation, 3 runs (12 atoms): from 54 s (240 k-points, 7 steps) to 2.9 min (240 k-points, spin-polarised, 10 steps) on 4 vCPUs, summing to 5.7 min.", "r²SCAN single point, 8 runs: from 41 s (12 atoms, 288 k-points, spin-polarised, light settings) to 1.9 min (24 atoms, 160 k-points, spin-polarised, light settings) on 4 vCPUs, summing to 9.2 min.", "r²SCAN single point, 8 runs (spin-polarised, light settings): from 17 s (12 atoms, 320 k-points) to 95 s (24 atoms, 160 k-points) on 16 vCPUs, summing to 5.0 min.", "r²SCAN single point (24 atoms, 300 k-points, spin-polarised): 5 s on one H100 GPU.", "r²SCAN single point, with its SCF unconverged, 11 runs (spin-polarised, light settings): from 6.7 min (12 atoms, 320 k-points) to 26 min (24 atoms, 160 k-points) on 4 vCPUs, summing to 2.6 h.", "r²SCAN single point with band energies (24 atoms, 300 k-points, bands at 150 k-points, spin-polarised): 1.8 min on 16 vCPUs (AMD EPYC).", "Together these used 55 vCPU-hours and 20 min of an H100."]}}